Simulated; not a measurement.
{"formula": "GaP", "space_group": "F-43m", "property": "sound speeds, the Debye temperature, and rough estimates of the thermal conductivity", "method": {"name": "Christoffel's equation for sound, starting from the crystal as relaxed in LAK", "program": "VASP 6.6.1", "run_in": "LAK", "by_quantity": ["Debye temperature, longitudinal speed of sound, transverse speed of sound: LAK, from the elastic constants"], "in_general": "The elastic constants, from strained cells in the ground state's own method, give the speeds and the Debye temperature. Cahill's model gives the conductivity of a glass, and Slack's formula a rough one for the crystal, with no scattering calculated and the anharmonicity guessed from Poisson's ratio. In our test on 51 measured crystals, with r²SCAN's elastic constants, Slack's was typically off by a factor of 2.6, either way. The ground state's own program gives the stresses. Our own scripts fit the elastic constants to them, and apply the published formulas."}, "values": {"longitudinal_sound_speed_of_a_polycrystal_in_km/s": 6.32, "shear_sound_speed_of_a_polycrystal_in_km/s": 3.74, "Debye_mean_of_the_sound_speeds_in_km/s": 4.12, "highest_sound_speed_in_any_direction_in_km/s": 6.62, "lowest_sound_speed_in_any_direction_in_km/s": 3.24, "acoustic_impedance_of_a_polycrystal_in_MRayl": 25.2, "Debye_temperature_from_the_elastic_constants_in_K": 445, "least_lattice_thermal_conductivity_at_300_K_by_Cahill's_model_in_W/(m_K)": 0.89, "lattice_thermal_conductivity_at_300_K_by_Slack's_formula_in_W/(m_K)": 41.8}, "structure": {"cell": {"a": 5.516}, "sites": [["Ga", "4a", 0, 0, 0], ["P", "4c", 0.25, 0.25, 0.25]], "relaxed_in": "LAK", "starting_structure": "a measured one from the Crystallography Open Database"}, "notes_on_the_results": {"notes": ["Sound, from the elastic constants by VASP's LAK: in a polycrystal 6.32 km/s lengthwise and 3.74 in shear, from a bulk modulus of 84.8 GPa, a shear modulus of 55.7 GPa and a density of 3.98 g/cm³. Its acoustic impedance is 25.2 MRayl.", "The three waves' speeds in km/s are 5.94, 4.12 and 4.12 along a. Over all directions they range from 3.24 to 6.62.", "Debye temperature: 445 K, from a mean speed of 4.12 km/s, which is over the single crystal's directions and weights the slowest waves most.", "Cahill's model gives 0.89 W/(m K) at 300 K for the conductivity that its lattice would have as a glass, which is roughly the least that it could have.", "Slack's formula gives 42 W/(m K) at 300 K, for 2 atoms in the primitive cell and a Grüneisen parameter of 1.41, which is only guessed from Poisson's ratio, 0.23. No scattering of phonons was calculated."]}, "run_times": {"this_calculation": ["The learned potential PET-OMat, finite-difference Hessian to precondition DFT's relaxation, 2 runs (2 atoms): 9 s each on 4 vCPUs (AMD EPYC).", "VASP, LAK relaxation in a fixed cell for the elastic constants, 2 runs (2 atoms, 432 k-points): 68 s (2 steps) and 87 s (3 steps) on 4 vCPUs (AMD EPYC).", "Together these used 12 vCPU-minutes."]}}